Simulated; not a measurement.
{"formula": "BaScPt2Al", "space_group": "I-4m2", "property": "plasma frequency and Fermi velocity", "method": {"name": "r²SCAN", "program": "The DFT code and BoltzTraP2 26.3.1", "known_error": "In our tests on 28 metals, its plasma frequencies missed the measured ones by 13% in the median and were mostly too high, most of all in the magnets Fe and FeSn, at 1.7 and 2.6 times the measured."}, "notes": ["BoltzTraP2 interpolated the bands from 180 irreducible k-points. The sums over the Fermi surface are at 300 K, without spin–orbit coupling. The plasma frequency is Drude's, unscreened. All electrons are taken to have one mean free path λ, which isn't calculated. Correlations that make electrons heavier are left out."], "values": {"plasma_frequency_eV": 3.78, "rms_fermi_velocity_1e5_m_per_s": 4.15, "resistivity_times_mean_free_path_1e-16_ohm_m2": 15.7, "lowest_plasma_frequency_eV": 3.36, "highest_plasma_frequency_eV": 3.98, "resistivity_times_mean_free_path_along_best_axis_1e-16_ohm_m2": 13.6, "resistivity_times_mean_free_path_along_worst_axis_1e-16_ohm_m2": 22.5}, "structure": {"cell": {"a": 4.338, "c": 11.98}, "sites": [["Ba", "2a", 0, 0, 0], ["Sc", "2c", 0, 0.5, 0.25], ["Pt", "4e", 0, 0, 0.3776], ["Al", "2d", 0, 0.5, 0.75]], "relaxed_in": "r²SCAN", "starting_structure": "a calculated one from the Alexandria database"}, "ground_state": {"method": "r²SCAN", "program": "dft", "energy_above_hull_meV_per_atom": 80, "magnetic_order": "none"}, "notes_on_the_results": {"notes": ["The plasma frequency is 3.98 eV in the ab plane and 3.36 along c, with a root mean square of 3.78. On their own k-mesh, these sums have 0.72 states per eV and atom at the Fermi level.", "The resistivity times λ is 13.6 × 10⁻¹⁶ Ω m² in the ab plane and 22.5 along c, with a harmonic mean of 15.7."]}, "run_times": {"this_property": ["r²SCAN single point with band energies, 3 runs (5 atoms, 400 k-points): from 15 s (bands at 87 k-points) to 24 s (bands at 320 k-points) on 4 vCPUs (AMD EPYC), summing to 60 s.", "BoltzTraP2, band interpolation and Boltzmann transport, 2 runs (5 atoms, 4 bands): 4 s (87 irreducible k-points) and 5 s (180 irreducible k-points) on 4 vCPUs (AMD EPYC).", "Together these used 4.6 vCPU-minutes."]}}